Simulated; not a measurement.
{"formula": "C10H21Cl2N3OPt", "space_group": "P-1", "property": "band gap", "method": {"name": "HSE06, without phonons or spin–orbit coupling, but for the values that name the coupling", "program": "dft", "known_error": "In our tests on crystals of molecules or rare-gas atoms, HSE06's gap was 2 to 4.6 eV narrower than our G₀W₀'s and 3.8 narrower than one measured band gap, though 0.3 above one edge of absorption."}, "notes": ["If this gap lies between the filled and the empty d levels of Pt, excitations within that shell can absorb light far below it.", "The change that spin–orbit coupling makes to the gap is from HSE06 made self-consistent with it.", "Coordinates of k are in the reciprocal axes of the conventional cell."], "caution": "The crystal's structure or ground state is in some doubt; see the notes after the results.", "values": {"band_gap_eV": 4.97, "gap_type": "direct", "valence_top_at": "zone-boundary point k = (−0.5, 0.5, 0.5)", "conduction_bottom_at": "zone-boundary point k = (−0.5, 0.5, 0.5)", "least_direct_gap_eV": 4.97, "band_gap_with_spin_orbit_eV": 4.76, "gap_type_with_spin_orbit": "indirect, but nearly direct", "least_direct_gap_with_spin_orbit_eV": 4.78}, "structure": {"cell": {"a": 6.174, "b": 6.822, "c": 16.41, "alpha": 84.43, "beta": 100.76, "gamma": 92.16}, "sites": [["N", "2i", 0.1984, 0.2064, 0.2366], ["N", "2i", 0.2577, 0.1681, 0.4092], ["N", "2i", 0.2049, 0.7528, 0.0081], ["H", "2i", -0.0265, 0.6094, 0.5985], ["H", "2i", 0.0327, 0.5763, 0.762], ["H", "2i", 0.0594, 0.1919, 0.9396], ["H", "2i", 0.1337, 0.1769, 0.1766], ["H", "2i", 0.2204, 0.1071, 0.4646], ["H", "2i", 0.1924, 0.5044, 0.1899], ["H", "2i", 0.2239, 0.6439, 0.323], ["H", "2i", 0.291, 0.4459, 0.4569], ["H", "2i", 0.2686, 0.8294, 0.1302], ["H", "2i", 0.2244, 0.5505, 0.9212], ["H", "2i", 0.2429, 0.8029, 0.8834], ["H", "2i", 0.2636, 0.7751, 0.6663], ["H", "2i", 0.4558, 0.6589, 0.1076], ["H", "2i", 0.4731, 0.9111, 0.0711], ["H", "2i", 0.4705, 0.0233, 0.2455], ["H", "2i", 0.5244, -0.0155, 0.4102], ["H", "2i", 0.4696, 0.6921, 0.953], ["H", "2i", 0.5007, 0.2634, 0.1968], ["H", "2i", 0.5953, 0.2004, 0.4632], ["H", "2i", 0.3924, 0.4691, 0.6145], ["H", "2i", 0.428, 0.4441, 0.7233], ["Pt", "2i", -0.068, 0.9821, 0.6809], ["C", "2i", 0.0123, 0.2321, -0.0027], ["C", "2i", 0.1455, 0.4149, 0.2432], ["C", "2i", 0.2021, 0.3807, 0.4014], ["C", "2i", 0.2682, 0.4898, 0.324], ["C", "2i", 0.2902, 0.6957, 0.9372], ["C", "2i", 0.3594, 0.7899, 0.0833], ["C", "2i", 0.4409, 0.1788, 0.2487], ["C", "2i", 0.4953, 0.1419, 0.4078], ["C", "2i", 0.5164, 0.4711, 0.3293], ["C", "2i", 0.5606, 0.2522, 0.3303], ["O", "2i", 0.1505, 0.2599, 0.0604], ["Cl", "2i", 0.0532, 0.1937, 0.5781], ["Cl", "2i", 0.1355, 0.144, 0.7891]], "relaxed_in": "r²SCAN+rVV10", "starting_structure": "a measured one from the Crystallography Open Database"}, "ground_state": {"method": "r²SCAN+rVV10", "program": "dft", "energy_above_hull_meV_per_atom": 143, "band_gap_eV": 3.7, "band_gap_with_spin_orbit_eV": 3.47, "magnetic_order": "none"}, "notes_on_the_results": {"notes": ["The remaining notes are on the crystal's structure and ground state.", "The crystal's relaxation moved far from the starting structure.", "Its volume ends 7% smaller than in the measured structure from which it began. The calculation leaves out thermal and zero-point expansion."]}, "run_times": {"this_property": ["HSE06 single point with band energies, 2 runs (76 atoms, 9 k-points): 42 s (bands at 7 k-points) and 52 s (bands at 2 k-points) on 16 vCPUs (Intel Xeon).", "HSE06+SOC single point with band energies (76 atoms, 9 k-points, bands at 2 k-points): 3.7 min on 32 vCPUs (Intel Xeon).", "Together these used 2.4 vCPU-hours."]}}